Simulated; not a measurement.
{"formula": "BaZnGaAl2", "space_group": "I4mm", "property": "Bader charges", "method": {"name": "r²SCAN, with Bader's analysis of the density", "program": "our DFT code", "known_error": "In our tests on over 100 crystals, our DFT code's and VASP's mean charges of an element differed by 0.01 e in the median, and by about 0.3 e at most, in perchlorates, where our DFT code's match a calculation with all the electrons."}, "notes": ["A Bader charge is not an oxidation state: in a salt it's usually smaller, and in an alloy it also counts how the atoms share the space.", "Our own script averages the atoms' charges, and gives any maximum of the density on a bond between two like atoms of a non-metal or metalloid to those atoms.", "Electrons between the atoms, as in an electride, count as an atom's unless the density has a maximum there."], "values": {"mean_charges_e": {"Ba": 1.17, "Zn": -0.96, "Ga": -1.31, "Al": 0.56}, "mean_basin_volumes_Å3": {"Ba": 25.9, "Zn": 23.4, "Ga": 27.4, "Al": 17.2}}, "structure": {"cell": {"a": 4.4, "c": 11.474}, "sites": [["Ba", "2a", 0, 0, 0], ["Zn", "2a", 0, 0, 0.3802], ["Ga", "2a", 0, 0, 0.6151], ["Al", "4b", 0, 0.5, 0.2514]], "relaxed_in": "r²SCAN", "starting_structure": "a calculated one from the Open Quantum Materials Database"}, "ground_state": {"method": "r²SCAN", "program": "our DFT code", "energy_above_hull_meV_per_atom": 0, "magnetic_order": "none"}, "run_times": {"this_property": ["Our DFT code, r²SCAN single point with Bader charges (5 atoms, 864 k-points): 20 s on 4 vCPUs (AMD EPYC)."]}}